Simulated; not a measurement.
{"formula": "CuAl3P2Se2", "space_group": "P-4m2", "property": "core-level binding energy in X-ray photoemission", "of": {"line": "Al 2p3/2"}, "method": {"name": "HSE06 without the valence electrons' spin–orbit coupling, with a core electron taken out of one atom in a supercell of 64 atoms, and the valence electrons relaxed (ΔSCF)", "program": "dft", "known_error": "In our tests without moments, this calculation in HSE06 missed 25 measured lines of B to Ti by 0.45 eV on average, mostly on the low side."}, "notes": ["The hole leaves the supercell charged. The DFT code adds 0.26 eV for its periodic images, with the electrons' permittivity of 7.1 to 7.4 that it gives in r²SCAN.", "Counted from the valence band's top, an energy tells as much of that top as of the atom's charge, and a spectrum that is counted from the Fermi level would lie higher.", "The sites of Al are numbered as the structure lists them, and a value without a site is the mean over its atoms.", "The energies are the calculation's own, with no measured line to set their scale. In the supercell, the DFT code's search for a lower state of the electrons was off. Satellites, vibrations and surfaces are left out.", "The remaining notes are on the crystal's structure and ground state.", "r²SCAN puts Cu's and Ag's filled d levels too high, so such a compound's gap is typically 0.6 to 1.1 eV too narrow, and can close."], "structure": {"cell": {"a": 3.891, "c": 11.126}, "sites": [["Cu", "1a", 0, 0, 0], ["Al", "1d", 0, 0, 0.5], ["Al", "2f", 0.5, 0.5, 0.2558], ["P", "2g", 0, 0.5, 0.3773], ["Se", "2g", 0, 0.5, 0.8731]], "relaxed_in": "r²SCAN", "starting_structure": "a calculated one, made by putting other elements into a structure from the Materials Project or the Crystallography Open Database and relaxing it with the learned potential PET-OMat"}, "values": {"binding_energy_from_the_valence_band_top_eV": 73.26, "binding_energy_from_the_valence_band_top_by_site_eV": {"Al1": 73.07, "Al2": 73.35}, "counted_from": "the valence band's top"}, "ground_state": {"method": "r²SCAN", "program": "dft", "energy_above_hull_meV_per_atom": 6, "magnetic_order": "none"}, "notes_on_the_results": {"notes": ["The same calculation in plain r²SCAN gives a mean of 75.37 eV. Part of that difference is the core's own, and alike in all of the element's crystals."]}, "run_times": {"this_property": ["HSE06 single point (8 atoms, 64 k-points): 14 s on 16 vCPUs (AMD EPYC).", "r²SCAN DFPT permittivity and Born charges with their ground state (8 atoms, 196 k-points, further k-points of its own for the field's response): 20 s on 16 vCPUs (AMD EPYC).", "pydefect, image-charge correction: 2 s on 4 vCPUs (AMD EPYC).", "HSE06 ΔSCF core-level binding energy from a ground state and a spin-polarised core-hole run, 2 runs (64 atoms, 8 k-points): 19 min each on 32 vCPUs.", "r²SCAN single point (8 atoms, 64 k-points): 8 s on 4 vCPUs (AMD EPYC).", "r²SCAN ΔSCF core-level binding energy from a ground state and a spin-polarised core-hole run, 2 runs (64 atoms, 8 k-points): 1.8 to 2.5 min each on 16 vCPUs (AMD EPYC).", "Together these used 22 vCPU-hours."]}}